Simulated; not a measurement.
{"property": "binding energies and charge levels of a defect pair", "host": "rock-salt MgO", "formula": "MgO", "space_group": "Fm-3m", "defect": "F on a site of O next to a vacancy of Mg", "symbol": "F_O–v_Mg", "method": "The defects' values and the gaps are calculated by DFT, and not measured. The main ones are the hybrid HSE06's, with PBE0's and r²SCAN's beside them where those were obtained. The program is the DFT code (and for some runs version 0.2.0), a plane-wave PAW code, at 420 eV, with one mean-value k-point in each supercell. In every functional the cell is held at r²SCAN's lattice, and the host's sites and the distances between them are r²SCAN's. At each charge r²SCAN relaxed many starts in the small cell (sites, bonds made or broken, spins and random moves), and the best of those in the main cell. HSE06 then relaxed the best few at the charges that might be stable, with further starts where a carrier might settle on one atom. PBE0, whose gap is wider, relaxed HSE06's lowest states again. Charged cells have Kumagai and Oba's correction (Phys. Rev. B 89, 195205), by our own code, with the static permittivity. Band edges are the perfect crystal's in the same functional, a hybrid's from a coarse mesh plus r²SCAN's change to a fine one, and they aren't shifted to the measured gap. As a check of the size, r²SCAN's lowest structures were relaxed again in the large cell. There is no spin–orbit coupling, dispersion term or vibrational energy. Each run's spin is collinear and fixed. Open shells with no net spin were tried only on dangling bonds in a covalent crystal, or where some moments had turned over by themselves. Holes on separate anions were mostly tried only with parallel spins, so their net spin is undecided.", "known_error": "Against 60 measured levels of pairs, most of them in Si and none a deep one in an oxide, this method's HSE06 missed by 0.09 eV on average and by at most 0.42, so close levels or spins may be in the wrong order, and 14 of the 60 came out metastable or at or beyond a band's edge. Against 18 measured binding energies HSE06 missed by 0.21 eV on average and by at most 0.74, nearly always binding too strongly. Other functionals' values weren't checked against measurements. Levels in wide-gap oxides and nitrides are probably less sure, since they move with the share of exact exchange. The large cell moved about 95% of r²SCAN's levels and bindings by 0.09 eV or less, though it tends to move a layered host's further. Searching 61 defects again, with three times the random moves, found a lower state in HSE06 for 5 of them, by 0.2 to 0.5 eV, and at 7 of 183 stable charges.", "definitions": "The two parts are nearest neighbours of their kinds of site, and an interstitial lies beside its partner or on an atom beside it. A binding energy is the separate parts' energy less the pair's, so it's positive where they attract. At a fixed charge the parts share it in the cheapest way that their counted states allow, which may leave a hole (h⁺) or an electron (e⁻) to the crystal. At a given Fermi level each has its own stable charge, and electrons come and go at that level. A neutral defect is the lowest of its neutral state and its charged ones with their carriers given to the crystal, at the band's edge or self-trapped. Each charge has the lowest sites, shape and spin that were found for it, so a level may join states on unlike sites. Levels are thermodynamic. Stable charges, structures and unlabelled values are HSE06's. A level at or just beyond an edge is of a localised state, and may lie inside the real gap, above all where HSE06's is too narrow. Another functional's values are for the same charges, from its own valence band, and may lie outside its own gap. They're left out where no such state was obtained in it, or its lowest isn't counted. A state isn't counted if a carrier has over 30% of its weight spread on the far half of the atoms, so shallow, hydrogen-like levels are missing, and such a donor or acceptor shows as charged across the gap. Nor is one in which the host breaks down at an extreme charge, by joining its anions with more holes than the parts bring or by further atoms leaving their sites, though most that have a milder charge's shape do count, as do most pairs with v_O at +2. Such states weren't searched in full. A state's energy is its cell's less the perfect cell's, with its electrons exchanged at the valence band's top and no reservoir for its atoms. Its nearest atoms are in Å from its middle. An atom's moment is the spin in its share of the cell, which can be a neighbour's dangling bond's. A small v is a vacancy.", "notes_with_values_in_HSE06_unless_they_name_another_method": ["Some of these results are doubtful; see the notes after them."], "band_gap_eV": {"HSE06": 6.54, "PBE0": 7.28, "r2SCAN": 5.68}, "binding_energies": {"at_fixed_charge": [{"reaction": "F_O(+1) + v_Mg(+1) → F_O–v_Mg(+2)", "binding_eV": {"HSE06": 0.36, "PBE0": 0.36}}, {"reaction": "F_O(+1) + v_Mg(0) → F_O–v_Mg(+1)", "binding_eV": {"HSE06": 0.69, "PBE0": 0.68, "r2SCAN": 0.75, "r2SCAN_in_the_large_cell": 0.75}}, {"reaction": "F_O(+1) + v_Mg(-1) → F_O–v_Mg(0)", "binding_eV": {"HSE06": 1.14, "PBE0": 1.15, "r2SCAN": 1.1, "r2SCAN_in_the_large_cell": 1.08}}, {"reaction": "F_O(+1) + v_Mg(-2) → F_O–v_Mg(-1)", "binding_eV": {"HSE06": 1.45, "PBE0": 1.45, "r2SCAN": 1.47, "r2SCAN_in_the_large_cell": 1.43}}], "by_fermi_level_in_HSE06": [{"fermi_level": "the valence band's top", "reaction": "F_O(+1) + v_Mg(+2) + e⁻ → F_O–v_Mg(+2)", "binding_eV": {"HSE06": 0.33}}, {"fermi_level": "mid-gap", "reaction": "F_O(+1) + v_Mg(-2) → F_O–v_Mg(-1)", "binding_eV": {"HSE06": 1.45}}, {"fermi_level": "the conduction band's bottom", "reaction": "F_O(+1) + v_Mg(-2) → F_O–v_Mg(-1)", "binding_eV": {"HSE06": 1.45}}], "between_neutral_defects_in_HSE06": {"binding_eV": {"HSE06": 6.93}, "with_their_carriers_in_the_crystal": ["F_O(+1)"]}, "further_apart_in_r2SCAN": {"charge": -1, "about": "Some pairings beyond nearest neighbours, on the nearest pair's kinds of site, each relaxed once at its spin, with no search. A negative energy means that it's bound more strongly.", "pairings": [{"sites_apart_Å": 3.64, "energy_above_the_nearest_pair_eV": {"r2SCAN": 0.77}}, {"sites_apart_Å": 4.7, "energy_above_the_nearest_pair_eV": {"r2SCAN": 0.69}}, {"sites_apart_Å": 4.7, "energy_above_the_nearest_pair_eV": {"r2SCAN": 0.7}}]}}, "stable_charges_in_HSE06": [2, 1, 0, -1], "charge_transition_levels": [{"transition": "(+2/+1)", "above_valence_band_eV": {"HSE06": 0.01, "PBE0": 0.38}, "below_conduction_band_in_HSE06_eV": 6.53}, {"transition": "(+1/0)", "above_valence_band_eV": {"HSE06": 0.3, "PBE0": 0.66, "r2SCAN": -0.07, "r2SCAN_in_the_large_cell": -0.06}, "below_conduction_band_in_HSE06_eV": 6.25}, {"transition": "(0/-1)", "above_valence_band_eV": {"HSE06": 0.75, "PBE0": 1.13, "r2SCAN": 0.29, "r2SCAN_in_the_large_cell": 0.29}, "below_conduction_band_in_HSE06_eV": 5.79}], "parts_alone": {"F_O": {"stable_charges_in_HSE06": [1], "charge_transition_levels": [], "levels_at_or_just_beyond_an_edge_in_HSE06": [{"transition": "(+1/-1)", "above_valence_band_eV": {"HSE06": 6.85, "PBE0": 7.25, "r2SCAN": 6.15, "r2SCAN_in_the_large_cell": 6.15}, "below_conduction_band_in_HSE06_eV": -0.31, "below_conduction_band_in_PBE0_eV": 0.03}]}, "v_Mg": {"stable_charges_in_HSE06": [2, 1, 0, -1, -2], "charge_transition_levels": [{"transition": "(+2/+1)", "above_valence_band_eV": {"HSE06": 0.03, "PBE0": 0.4, "r2SCAN": -0.37, "r2SCAN_in_the_large_cell": -0.3}, "below_conduction_band_in_HSE06_eV": 6.51}, {"transition": "(+1/0)", "above_valence_band_eV": {"HSE06": 0.34, "PBE0": 0.7, "r2SCAN": -0.09, "r2SCAN_in_the_large_cell": -0.07}, "below_conduction_band_in_HSE06_eV": 6.2}, {"transition": "(0/-1)", "above_valence_band_eV": {"HSE06": 0.75, "PBE0": 1.13, "r2SCAN": 0.28, "r2SCAN_in_the_large_cell": 0.27}, "below_conduction_band_in_HSE06_eV": 5.79}, {"transition": "(-1/-2)", "above_valence_band_eV": {"HSE06": 1.06, "PBE0": 1.43, "r2SCAN": 0.66, "r2SCAN_in_the_large_cell": 0.65}, "below_conduction_band_in_HSE06_eV": 5.48}]}}, "states": [{"method": "HSE06", "charge": 2, "stable_for_fermi_levels_eV": [0.0, 0.01], "net_spin_μB": 3, "structure": "One F lies on a 6-fold site of O, with 5 Mg at 2.09 to 2.18 Å. A 6-fold site of Mg is empty, 2.22 Å from the F. Its largest moments, in μB, are 0.77 on O, 0.77 on O, 0.76 on O, 0.17 on O and 0.16 on O.", "energy_eV": {"HSE06": 1689.075}, "of_which_Kumagai_Oba_correction_eV": 0.389, "nearest_atoms": ["F 0.00 -1.11 0.00", "Mg 0.00 -3.20 0.00", "O 0.00 3.20 0.00", "O 2.09 1.11 0.00", "O -2.09 1.11 0.00", "Mg -2.16 -1.03 0.00", "Mg 2.16 -1.03 0.00", "Mg 0.00 -0.96 2.17", "O 0.01 1.11 2.17", "O 0.00 1.11 -2.18", "Mg 0.00 -0.96 -2.17", "O 0.00 -3.08 2.08", "O 0.00 -3.08 -2.09", "O -2.09 -3.09 -0.01", "O 2.09 -3.09 0.00", "O -2.07 -0.98 2.06", "O 2.07 -0.98 -2.07", "O 2.07 -0.98 2.07", "O -2.07 -0.98 -2.07"], "next_state_found": {"method": "HSE06", "higher_by_eV": {"HSE06": 0.05}, "net_spin_μB": 1, "structure": "One F lies on a 6-fold site of O, with 5 Mg at 2.09 to 2.18 Å. A 6-fold site of Mg is empty, 2.22 Å from the F. Its largest moments, in μB, are -0.80 on O, 0.77 on O, 0.77 on O and 0.10 on O. With opposed moments it may be a broken-symmetry stand-in, in which case the true spin state and the gaps to other spins may differ."}}, {"method": "HSE06", "charge": 1, "stable_for_fermi_levels_eV": [0.01, 0.3], "net_spin_μB": 2, "structure": "One F lies on a 6-fold site of O, with 5 Mg at 2.08 to 2.20 Å. A 6-fold site of Mg is empty, 2.22 Å from the F. Its largest moments, in μB, are 0.77 on O, 0.74 on O, 0.11 on O and 0.11 on O.", "energy_eV": {"HSE06": 1689.088}, "of_which_Kumagai_Oba_correction_eV": 0.03, "nearest_atoms": ["F 0.00 1.11 0.01", "Mg 0.00 3.19 -0.02", "O 0.00 -3.21 0.00", "O 0.00 -1.10 2.09", "Mg 0.00 1.03 2.14", "Mg 2.17 0.95 -0.01", "Mg -2.17 0.95 -0.01", "O 2.20 -1.11 0.01", "O -2.20 -1.11 0.01", "Mg 0.00 0.93 -2.18", "O 0.00 -1.11 -2.24", "O 0.00 3.09 2.08", "O -2.09 3.07 -0.01", "O 2.09 3.08 -0.01", "O 0.00 3.07 -2.10", "Mg -2.04 -1.11 -2.06", "Mg 2.04 -1.11 -2.07", "O 2.07 0.98 2.07", "O -2.07 0.98 2.07"]}, {"method": "HSE06", "charge": 0, "stable_for_fermi_levels_eV": [0.3, 0.75], "net_spin_μB": 1, "structure": "One F lies on a 6-fold site of O, with 5 Mg at 2.07 to 2.18 Å. A 6-fold site of Mg is empty, 2.22 Å from the F. Its largest moments, in μB, are 0.79 on O.", "energy_eV": {"HSE06": 1689.383}, "of_which_Kumagai_Oba_correction_eV": 0, "nearest_atoms": ["F 0.00 1.11 0.00", "Mg 0.00 3.18 0.00", "O 0.00 -3.20 0.00", "Mg 0.00 0.93 2.17", "Mg 0.00 0.93 -2.17", "Mg 2.17 0.93 0.00", "Mg -2.17 0.93 0.00", "O 0.00 -1.10 2.23", "O 0.00 -1.10 -2.23", "O -2.23 -1.10 0.00", "O 2.23 -1.10 0.00", "O 0.00 3.07 2.09", "O -2.09 3.07 0.00", "O 2.09 3.07 0.00", "O 0.00 3.07 -2.09", "Mg 2.05 -1.11 -2.04", "Mg -2.04 -1.11 -2.05", "Mg 2.05 -1.11 2.04", "Mg -2.05 -1.11 2.04"], "next_state_found": {"method": "HSE06", "higher_by_eV": {"HSE06": 0.1}, "net_spin_μB": 1, "structure": "One F lies on a 6-fold site of O, with 5 Mg at 2.07 to 2.20 Å. A 6-fold site of Mg is empty, 2.23 Å from the F. Its largest moments, in μB, are 0.77 on O."}}, {"method": "HSE06", "charge": -1, "stable_for_fermi_levels_eV": [0.75, 6.54], "net_spin_μB": 0, "structure": "One F lies on a 6-fold site of O, with 5 Mg at 2.06 to 2.18 Å. A 6-fold site of Mg is empty, 2.23 Å from the F.", "energy_eV": {"HSE06": 1690.135}, "of_which_Kumagai_Oba_correction_eV": 0.289, "nearest_atoms": ["F 1.11 0.00 0.00", "Mg 3.18 0.00 0.00", "Mg 0.93 0.00 2.17", "Mg 0.93 -2.17 0.00", "Mg 0.93 0.00 -2.17", "Mg 0.93 2.17 0.00", "O -3.35 0.00 0.00", "O -1.09 0.00 2.24", "O -1.09 0.00 -2.24", "O -1.09 -2.24 0.00", "O -1.09 2.24 0.00", "O 3.07 0.00 -2.08", "O 3.07 0.00 2.09", "O 3.07 -2.09 0.00", "O 3.07 2.09 0.00", "Mg -3.14 0.00 2.03", "Mg -3.14 -2.03 0.00", "Mg -3.15 2.03 0.00", "Mg -3.15 0.00 -2.04", "Mg -1.11 2.04 2.04", "Mg -1.11 2.04 -2.04", "Mg -1.11 -2.04 -2.04", "Mg -1.12 -2.04 2.04"]}], "search": {"charges_tried": [-3, -2, -1, 0, 1, 2], "r2SCAN_relaxations_in_the_small_cell": 250, "r2SCAN_relaxations_in_the_main_cell": 16, "HSE06_relaxations": 15}, "host_crystal": {"lattice": "relaxed in r²SCAN", "primitive_cell_Å": ["2.1022 -2.1022 0.0000", "-2.1022 0.0000 -2.1022", "2.1022 2.1022 0.0000"], "atoms_Å": ["Mg 0.0000 0.0000 0.0000", "O 2.1022 0.0000 0.0000"], "static_permittivity_in_r2SCAN_xx_yy_zz": [9.8, 9.8, 9.8], "supercells": {"small": {"atoms": 78, "nearest_image_Å": 9.9}, "main": {"atoms": 160, "nearest_image_Å": 12.6, "matrix": [[1, 4, 5], [-1, -2, 3], [3, -2, -1]], "k_point": [0.23, -0.23, -0.25]}, "large": {"atoms": 350, "nearest_image_Å": 16}}}, "notes_on_the_results": {"notes_with_values_in_HSE06_unless_they_name_another_method": ["F_O–v_Mg(+2) has another spin within 0.1 eV, so its spin is undecided.", "v_Mg(+2) has another spin within 0.1 eV, so its spin is undecided."]}, "run_times": ["search of many r²SCAN relaxations, four at a time, in the small cell, 10 runs (77 to 78 atoms): 451 to 1,259 s each on 16 vCPUs (AMD EPYC).", "r²SCAN relaxation, in the main cell, 20 runs: 43 to 276 s each on 8 vCPUs (AMD EPYC, Intel Xeon).", "HSE06 band edges, in the primitive cell (2 atoms): 10 s on 32 vCPUs (AMD EPYC).", "r²SCAN band edges, in the primitive cell, 2 runs (2 atoms): 6 to 21 s each on 32 vCPUs (AMD EPYC).", "HSE06 relaxation, in the main cell, 16 runs: 5 to 23 s each on one H100.", "r²SCAN relaxation, in the large cell, 5 runs: 5 to 10 s each on one H100.", "PBE0 relaxation, in the main cell, 5 runs: 5 to 11 s each on one H100.", "PBE0 band edges, in the primitive cell (2 atoms): 7 s on 32 vCPUs (AMD EPYC)."]}